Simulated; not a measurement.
{"formula": "RbZnP3O9", "space_group": "R32", "property": "phonon spectrum", "method": {"name": "harmonic phonons by finite displacements in r²SCAN", "program": "Our DFT code for the forces and phonopy 4.13 for the interpolation, with our own scripts for the force constants and sums", "known_error": "In our tests of r²SCAN, 11 of 136 crystals with a measured structure had an imaginary mode, and in 7 crystals whose lowest mode was at 20i to 73i cm⁻¹, VASP's lay within 9 cm⁻¹ of it."}, "notes": ["The force constants are from frozen waves at 4 distinct wavevectors, on a superlattice that is at least 12 Å across.", "The LO–TO splitting is from Born charges and ε∞ found by perturbation theory in our DFT code with r²SCAN.", "The optical frequencies at Γ are without the shift of the longitudinal modes.", "The zone's boundary is listed only where a wave doubles the cell.", "The dispersion's lines are in the reciprocal axes of the conventional cell, and run from Γ up to the wave that doubles the primitive cell. A point with * is interpolated, which is least sure for the lowest branches, and can make a real mode imaginary. At ζ = 0 the longitudinal modes have their shift for that direction.", "A negative frequency is an imaginary one.", "Wavevectors q are in the reciprocal axes of the conventional cell. After ≡ comes the shortest equivalent one.", "The remaining notes are on the crystal's structure and ground state.", "The gap in r²SCAN is typically 20 to 30% too narrow, by our tests."], "caution": "Some of these results are doubtful; see the notes after them.", "structure": {"cell": {"a": 10.273, "c": 7.351}, "sites": [["Rb", "3a", 0, 0, 0], ["Zn", "3b", 0, 0, 0.5], ["P", "9d", 0.4298, 0, 0], ["O", "9e", 0.3422, 0, 0.5], ["O", "18f", 0.0921, 0.9033, 0.3342]], "relaxed_in": "r²SCAN", "starting_structure": "a calculated one from the Materials Cloud three-dimensional crystals database, as copied in the data set Massive Atomic Diversity"}, "values": {"has_imaginary_modes": true, "most_imaginary_frequency_cm-1": -81, "most_imaginary_at": "Γ", "highest_frequency_cm-1": 1340, "optical_frequencies_at_gamma_cm-1": [-81, 45, 45, 107, 109, 109, 149, 165, 165, 189, 240, 240, 247, 287, 287, 330, 358, 358, 393, 418, 418, 490, 504, 510, 510, 576, 576, 674, 733, 733, 873, 1028, 1028, 1092, 1092, 1174, 1264, 1264, 1264], "highest_longitudinal_frequency_at_gamma_cm-1": 1324, "frequencies_at_zone_boundary_cm-1": {"q = (0, 1/2, 1) ≡ (1/2, 1/2, 0)": [-67, 40, 45, 55, 81, 89, 102, 141, 148, 162, 165, 181, 190, 195, 237, 242, 292, 296, 315, 343, 360, 395, 410, 425, 490, 494, 522, 529, 578, 583, 672, 735, 742, 873, 1044, 1054, 1101, 1103, 1163, 1240, 1264, 1333], "q = (0, 0, 3/2) ≡ (0, 1, 1/2)": [8, 8, 14, 74, 74, 89, 150, 150, 150, 158, 179, 179, 204, 204, 222, 222, 236, 303, 328, 328, 389, 401, 401, 416, 501, 501, 526, 526, 545, 599, 701, 701, 756, 955, 955, 1066, 1091, 1144, 1144, 1241, 1241, 1337], "q = (1/2, 0, 1/2)": [46, 49, 52, 72, 95, 108, 113, 138, 154, 165, 173, 177, 219, 223, 223, 245, 246, 290, 313, 314, 390, 395, 402, 410, 509, 510, 524, 536, 555, 598, 695, 699, 755, 954, 988, 1065, 1079, 1142, 1146, 1264, 1272, 1291]}, "dispersion_cm-1": {"(ζ, 0, 0)": {"ζ = 0": [-81, 0, 0, 0, 45, 54, 107, 109, 109, 149, 165, 180, 189, 240, 247, 263, 287, 287, 330, 358, 358, 393, 418, 418, 490, 504, 510, 523, 576, 582, 674, 733, 737, 873, 1028, 1054, 1092, 1102, 1174, 1264, 1264, 1324], "ζ = 3/4*": [-65, 46, 53, 72, 78, 83, 107, 124, 141, 159, 172, 174, 188, 211, 230, 245, 294, 297, 313, 348, 355, 396, 409, 426, 488, 495, 524, 527, 579, 583, 672, 735, 741, 873, 1045, 1054, 1100, 1105, 1162, 1247, 1254, 1335], "ζ = 3/2": [-67, 40, 45, 55, 81, 89, 102, 141, 148, 162, 165, 181, 190, 195, 237, 242, 292, 296, 315, 343, 360, 395, 410, 425, 490, 494, 522, 529, 578, 583, 672, 735, 742, 873, 1044, 1054, 1101, 1103, 1163, 1240, 1264, 1333]}, "(ζ, ζ, 0)": {"ζ = 0": [-81, 0, 0, 0, 45, 54, 107, 109, 109, 149, 165, 180, 189, 240, 247, 263, 287, 287, 330, 358, 358, 393, 418, 418, 490, 504, 510, 523, 576, 582, 674, 733, 737, 873, 1028, 1054, 1092, 1102, 1174, 1264, 1264, 1324], "ζ = 1/3*": [-68, 38, 49, 54, 70, 85, 100, 125, 146, 148, 168, 178, 194, 207, 239, 249, 291, 294, 319, 347, 360, 394, 412, 423, 490, 496, 518, 528, 578, 583, 672, 735, 740, 873, 1040, 1054, 1098, 1103, 1166, 1247, 1264, 1331], "ζ = 1/2": [-67, 40, 45, 55, 81, 89, 102, 141, 148, 162, 165, 181, 190, 195, 237, 242, 292, 296, 315, 343, 360, 395, 410, 425, 490, 494, 522, 529, 578, 583, 672, 735, 742, 873, 1044, 1054, 1101, 1103, 1163, 1240, 1264, 1333]}, "(0, 0, ζ)": {"ζ = 0": [-80, 0, 0, 0, 45, 45, 109, 109, 115, 156, 165, 165, 189, 240, 240, 250, 287, 287, 330, 358, 358, 401, 418, 418, 504, 510, 510, 576, 576, 579, 674, 733, 733, 1006, 1028, 1028, 1092, 1092, 1174, 1264, 1264, 1266], "ζ = 3/4*": [53, 53, 73, 94, 94, 101, 111, 111, 154, 155, 169, 178, 180, 223, 237, 246, 288, 294, 299, 322, 367, 403, 405, 415, 496, 509, 519, 543, 559, 597, 673, 724, 751, 898, 1038, 1064, 1081, 1130, 1151, 1252, 1256, 1320], "ζ = 3/2": [8, 8, 14, 74, 74, 89, 150, 150, 150, 158, 179, 179, 204, 204, 222, 222, 236, 303, 328, 328, 389, 401, 401, 416, 501, 501, 526, 526, 545, 599, 701, 701, 756, 955, 955, 1066, 1091, 1144, 1144, 1241, 1241, 1337]}}, "density_of_states": {"bin_width_cm-1": 100, "percent_of_modes": [13, 17, 12, 9, 7, 13, 2, 5, 1, 2, 6, 5, 5, 2], "percent_imaginary": 0.9}, "mean_frequency_cm-1": null, "zero_point_energy_meV_per_atom": null, "vibrational_entropy_J_per_K_mol_atoms": null, "isochoric_heat_capacity_J_per_K_mol_atoms": null}, "ground_state": {"method": "r²SCAN", "program": "our DFT code", "energy_above_hull_meV_per_atom": 8, "magnetic_order": "none"}, "notes_on_the_results": {"notes": ["There are imaginary modes at 2 of the 4 wavevectors that were calculated. The lowest calculated mode is 81i cm⁻¹ at Γ. It has 91% of its kinetic energy on O. O moves furthest. So the crystal would distort at 0 K, unless zero-point motion prevents it. Heat can make such a structure stable, which harmonic phonons can't show.", "The sums over the modes don't count as values, since they need every mode to be real. With every imaginary mode, which is 0.9% of all, taken as a real one of the same size, the sums over the zone give a mean frequency of 488 cm⁻¹, a zero-point energy of 90.8 meV per atom, and at 298 K an entropy of 19.7 and a heat capacity of 16.4 J/(K·mol of atoms). The lowest gap in the spectrum runs from 429 to 486 cm⁻¹.", "The remaining notes are on the crystal's structure and ground state.", "The crystal lies 8 meV per atom above another structure of this formula, one from OQMD in space group R3."]}, "run_times": {"this_property": ["Our DFT code, r²SCAN single point, 19 runs (14 atoms, 4×4×4 k-mesh): 13 to 18 s each on 4 vCPUs (AMD EPYC), summing to 4.8 min.", "Our DFT code, r²SCAN single point, 51 runs (28 atoms, 32 k-points): 7 to 32 s each on 16 vCPUs, summing to 9.8 min.", "Our DFT code, r²SCAN DFPT permittivity and Born charges with their ground state (14 atoms, 54 k-points, further k-points of its own for the field's response): 14 s on 16 vCPUs (AMD EPYC).", "phonopy, phonon spectrum and thermal properties from given force constants (14 atoms): 7 s on 4 vCPUs (Intel Xeon).", "phonopy, phonon density of states from given force constants (14 atoms): 3 s on 4 vCPUs (Intel Xeon).", "phonopy, phonon dispersion from given force constants (14 atoms): 3 s on 4 vCPUs (Intel Xeon).", "Together these used 3.0 vCPU-hours."]}}